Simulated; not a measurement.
{"formula": "Zr2CoSi", "space_group": "Pmc2_1", "property": "orbital make-up of the electronic states", "method": {"name": "r²SCAN, with Löwdin's projections of the states", "program": "our DFT code", "known_error": "In our tests on 61 crystals, our DFT code and VASP agreed within 0.05 eV on a centre and 1 point on a share nine times in ten, but another choice of orbitals often changes a share by 10 to 60% of itself, and typically moves a centre by 0.1 eV, or by 0.3 for an early metal's d and 0.7 for a metal's p."}, "notes": ["Our DFT code projects the states on free atoms' orbitals, made orthogonal by Löwdin's method, and our own script averages over energy, so counts and shares are approximate.", "A shell's centre is the mean energy of the middle 80% of its filled states, over all its element's atoms, and its marks are the means around their 10% and 90% points. Its count includes its share of the bonds, so a formally empty shell has one too.", "Energies are from the Fermi level, and states are counted down to −12 eV, or −17 for Zr 4d and Si 3p. A shell may have gaps between its marks, so its centre is a mean and needn't be a level. Weight in a distant band can pull a mark far out, and the centre too.", "Densities of states are of both spins, and are converged to about 5%, except beside narrow peaks and in dips. Those at the Fermi level are averaged over about 0.1 eV, so beside a steep edge they take in its tail.", "The rest of the states lies in shells that aren't named, such as most elements' outer s, or in no orbital, as between the atoms. Most metals' empty p shells aren't projected on, so their neighbours' counts and shares take in part of that weight.", "The remaining notes are on the crystal's structure and ground state.", "r²SCAN puts the magnetic metals Cr, Fe and Co too low in energy beside many of their compounds, so one that has been made can seem unstable, most of all where that element is among its competing phases.", "r²SCAN can give a metal moments that are too large, or that the real one lacks, and can choose the wrong order."], "structure": {"cell": {"a": 3.821, "b": 5.359, "c": 6.826}, "sites": [["Zr", "2a", 0, 0.128, 0], ["Zr", "2b", 0.5, 0.3835, 0.3505], ["Co", "2a", 0, 0.3929, 0.6258], ["Si", "2b", 0.5, 0.1237, 0.7107]], "relaxed_in": "r²SCAN", "starting_structure": "a calculated one from the Open Quantum Materials Database"}, "values": {"filled_shells": {"Zr 4d": {"electrons_per_atom": 3.1, "centre_eV": -2.1, "lower_mark_eV": -5.1, "upper_mark_eV": -0.5}, "Co 3d": {"electrons_per_atom": 7.8, "centre_eV": -2.32, "lower_mark_eV": -3.6, "upper_mark_eV": -1.0}, "Si 3p": {"electrons_per_atom": 3.2, "centre_eV": -3.02, "lower_mark_eV": -4.9, "upper_mark_eV": -1.0}}, "states_at_the_fermi_level_per_eV_per_atom": 0.52, "mean_states_per_eV_per_atom_in_ranges_from_the_fermi_level": {"−1.5 to 0 eV": 0.91, "−0.3 to 0 eV": 0.5, "0 to 0.3 eV": 0.83, "0 to 1.5 eV": 0.77}, "shares_at_the_fermi_level_percent": {"Zr 4d": 60, "Co 3d": 23, "Si 3p": 6, "the rest": 11}, "states_at_the_fermi_level_per_eV_per_atom_of_its_element": {"Zr 4d": 0.62, "Co 3d": 0.47, "Si 3p": 0.12}}, "ground_state": {"method": "r²SCAN", "program": "our DFT code", "energy_above_hull_meV_per_atom": 70, "magnetic_order": "antiferromagnetic"}, "notes_on_the_results": {"notes": ["Within 1.5 eV of the Fermi level the density of states, per eV and atom and averaged over about 0.1 eV, is highest (1.46) at −1.30 eV. Within 1.5 eV of the Fermi level it is lowest (0.35) at the upper end of that range."]}, "run_times": {"this_property": ["Our DFT code, r²SCAN single point with density of states (16 atoms, 180 k-points, 1,210-point k-mesh for the density of states, spin-polarised): 1.9 min on 16 vCPUs (AMD EPYC)."]}}